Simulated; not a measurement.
{"material": "amorphous SiO₂/largely crystalline HfO₂ with an oxide layer of 75% Ta and 25% B", "family": "dipole layers between amorphous silica and largely crystalline hafnia", "design": {"dopant": "Ta", "codopant": "B", "share": 25}, "added_cations_1e14_per_cm2": {"B": 1.81, "Ta": 5.44}, "method": "Learned potentials made this structure. NEP89 quenched the two films, and PET-MAD relaxed them, and then, with every mass set to 25 u, melted the middle of the stack at 5000 K, held it at 3200 K for 4.5 ps, cooled it to 1400 K in 9 ps and then to 100 K, and relaxed it. r²SCAN at 500 eV (PAW, Γ point, dipole correction) then relaxed it for up to 12 steps, towards 0.12 eV/Å. Atoms tagged 0 stayed where the potentials put them, and those tagged 2 moved as one body. The undoped stacks' and crystalline oxides' values were calculated beforehand in the DFT code, with the same PAW files. A threshold shift is the vacuum step of a blank, which is the same stack with a layer of HfO₂, less this stack's.", "check_against_measurements": "This method missed its check: for six elements, differences between mean shifts were 0.32 V off, where 0.25 was allowed and predicting no change gives 0.44. That supports a large change's direction, and not its size. The other quantities are unchecked.", "limits": "There is no silicon channel, gate metal or fixed charge, and the layer was put at the interface by hand. The potentials have no explicit long-range electrostatics. PET-MAD's energies favour large dipoles more than r²SCAN's do, so it probably exaggerates differences between layers. The slab's free faces can set its gap. The melt's height is fixed by an assumed volume for each oxide, which the added thickness mostly repeats.", "note": "This is one small glass. Its step scatters from glass to glass by 0.6 to 1.2 V, depending on the layer, so only the mean of many is a prediction. A state's shares are as the DFT code divides it among the atoms, and another division would give other shares.", "zero_of_the_shifts": "The blank only adds HfO₂ to HfO₂, which should shift nothing, yet its vacuum step lies 0.26 ± 0.05 V from that of the stack with no layer, for an unknown cause. So the zero of these shifts is unsure by about that much, and those from the blank were mostly more negative than the measured ones. This layer's mean shift is negative from the blank and positive from the stack with no layer, so the calculation doesn't show which way it moves a threshold.", "threshold_shift_of_all_cells_V": {"mean": -0.189, "standard_error": 0.071, "cells": 127, "mean_from_the_stack_with_no_layer": 0.075}, "r2SCAN": {"vacuum_step_hafnia_less_silica_eV": -2.625, "slab_gap_eV": 1.956, "highest_filled_state_shares": {"O": 0.93, "Si": 0.06, "Hf": 0.0, "Ta": 0.0, "B": 0.0}, "lowest_empty_state_shares": {"O": 0.35, "Si": 0.0, "Hf": 0.07, "Ta": 0.58, "B": 0.0}, "threshold_shift_V": 1.618, "largest_force_left_eV_per_angstrom": 0.064, "dopants": {"B": {"effective_coordination_number": 2.95, "oxygen_bond_angstrom": 1.372, "share_of_its_oxygens_on_Si": 0.17, "share_of_its_oxygens_on_Hf": 1.0}, "Ta": {"effective_coordination_number": 5.05, "oxygen_bond_angstrom": 1.929, "share_of_its_oxygens_on_Si": 0.26, "share_of_its_oxygens_on_Hf": 0.67}}, "Si_O_Si_bridges": 43, "oxygens_on_one_Si": 11, "O_O_bonds": 0}, "structure_from_the_learned_potentials": {"cell_angstrom": [10.5, 10.5, 30.0], "elements": "O Si O Si O O O O O O Si O Si O O O O Si O Si O O O Si O O Si O O O O Si Si Si O O Si O Si O O O O O O O Si Si Si O Si O Si Si O Si O O O O Si O Si Si O O O O O O Si O O Hf O O Hf Hf Hf Hf O Hf O O Hf O Hf Hf Hf Hf O Hf O O O Hf O O Hf Hf O O O O O O O O O O O Hf Hf O O O O O Hf O Hf Hf O Hf Hf O O O Hf O O O O O O O Hf O O O O O O O O O O Ta Ta Ta O B O O O O O O O O Ta O O O B O O Ta Ta O", "tags": "01110011101001001010010001100110000011100011000111010000011110111111101121121222211212222111122112211222212212121121222121121112222112111112121111111111111111111111111111", "positions_angstrom": [[3.092, 1.121, 7.837], [0.92, 9.314, 10.543], [5.47, 5.833, 9.784], [5.925, 0.875, 10.647], [2.183, 6.984, 6.046], [3.866, 6.94, 8.086], [1.592, 2.22, 9.911], [10.25, 8.503, 9.781], [2.451, 2.228, 12.405], [9.058, 6.115, 8.755], [3.805, 1.418, 12.599], [5.565, 9.463, 7.679], [1.804, 0.98, 8.802], [0.013, 6.305, 10.929], [3.583, 2.873, 6.023], [0.832, 9.074, 6.684], [8.708, 1.375, 10.339], [8.568, 6.41, 7.245], [1.95, 10.069, 9.567], [7.041, 9.083, 8.24], [3.903, 4.361, 8.32], [3.376, 6.584, 13.419], [1.005, 6.893, 8.357], [4.42, 4.039, 6.806], [9.868, 6.897, 6.355], [5.071, 7.786, 11.398], [6.432, 2.231, 13.307], [9.535, 0.22, 5.676], [8.294, 2.97, 8.305], [10.387, 2.362, 11.999], [4.342, 0.826, 11.198], [8.001, 0.454, 6.209], [0.483, 0.132, 6.411], [3.167, 1.306, 6.232], [6.786, 10.088, 5.471], [8.024, 4.979, 6.622], [3.414, 4.466, 16.676], [7.158, 6.149, 11.724], [7.86, 4.721, 12.06], [7.524, 7.674, 7.486], [7.779, 2.079, 6.03], [0.487, 0.898, 7.858], [6.449, 10.201, 9.789], [9.266, 4.973, 12.822], [7.997, 10.326, 7.738], [5.934, 3.531, 7.012], [3.774, 6.914, 6.442], [7.828, 2.647, 9.799], [1.322, 2.817, 11.426], [1.921, 8.462, 11.529], [7.532, 3.424, 6.954], [3.05, 3.257, 15.674], [3.947, 5.738, 9.193], [5.308, 9.598, 6.082], [4.627, 8.132, 5.73], [0.841, 7.464, 6.833], [4.285, 0.281, 5.664], [6.244, 2.31, 9.889], [6.65, 1.174, 12.111], [0.162, 10.374, 11.444], [9.577, 1.024, 11.632], [4.343, 5.45, 5.978], [10.289, 6.9, 9.468], [6.321, 6.984, 10.582], [8.161, 3.952, 10.682], [1.276, 4.384, 11.818], [4.82, 2.388, 13.403], [2.973, 5.93, 10.462], [5.266, 9.627, 14.443], [1.712, 0.873, 5.599], [0.208, 5.516, 12.329], [7.033, 3.715, 13.041], [3.749, 3.066, 22.522], [9.262, 9.9, 20.31], [10.318, 5.102, 20.382], [8.95, 8.312, 24.477], [1.944, 7.153, 15.002], [10.246, 3.061, 24.105], [2.335, 8.314, 23.004], [4.998, 3.062, 24.107], [6.47, 10.062, 22.715], [2.253, 1.472, 15.596], [7.784, 8.318, 20.853], [8.999, 6.561, 22.519], [1.357, 1.093, 19.093], [8.949, 1.314, 24.477], [10.246, 6.561, 24.105], [10.248, 10.06, 24.106], [7.583, 1.312, 23.001], [6.364, 10.316, 15.925], [1.244, 1.662, 17.202], [6.598, 1.273, 19.357], [5.338, 10.11, 19.108], [8.998, 10.06, 22.52], [3.7, 8.314, 24.48], [8.806, 6.482, 20.461], [2.108, 6.67, 19.022], [3.7, 4.818, 24.481], [2.334, 4.815, 23.005], [3.765, 6.723, 20.363], [4.964, 4.998, 20.264], [0.89, 4.812, 24.527], [3.7, 1.315, 24.479], [8.95, 4.813, 24.478], [1.221, 6.564, 22.716], [3.903, 0.597, 16.433], [9.0, 3.062, 22.519], [6.143, 8.311, 24.525], [2.65, 1.335, 20.794], [6.472, 3.061, 22.716], [7.592, 4.7, 17.307], [4.998, 10.061, 24.106], [4.151, 3.003, 20.307], [3.031, 8.802, 14.81], [6.142, 1.311, 24.528], [5.996, 3.236, 19.154], [1.221, 3.062, 22.718], [1.221, 10.064, 22.717], [7.584, 4.812, 23.002], [8.409, 10.243, 15.835], [2.333, 1.313, 23.005], [1.141, 8.438, 18.457], [7.4, 6.621, 18.96], [7.583, 8.312, 23.002], [3.85, 10.057, 20.456], [7.762, 10.01, 19.0], [0.793, 3.042, 19.504], [3.749, 10.063, 22.521], [4.997, 6.561, 24.105], [6.47, 6.561, 22.714], [3.75, 6.564, 22.521], [7.913, 4.673, 20.859], [10.498, 10.123, 18.657], [0.892, 8.312, 24.529], [0.754, 6.421, 13.55], [5.211, 1.383, 20.832], [9.455, 2.971, 20.539], [3.845, 1.809, 18.524], [2.538, 4.764, 20.802], [0.892, 1.311, 24.529], [2.771, 5.812, 16.12], [6.142, 4.81, 24.527], [2.595, 8.377, 20.936], [10.391, 1.108, 20.638], [0.028, 4.901, 17.645], [10.153, 7.961, 19.856], [5.915, 1.307, 17.302], [1.348, 4.881, 19.21], [3.335, 7.246, 11.77], [6.022, 5.135, 18.551], [4.989, 6.849, 18.613], [3.915, 9.689, 14.346], [7.042, 1.574, 14.676], [5.002, 4.682, 17.015], [8.696, 2.572, 18.623], [2.827, 4.161, 18.19], [7.143, 8.006, 9.71], [3.309, 0.329, 13.747], [5.112, 8.266, 20.601], [7.94, 1.412, 20.863], [9.167, 1.059, 14.796], [0.508, 0.863, 14.733], [9.271, 2.839, 15.612], [0.982, 7.981, 16.588], [4.506, 1.273, 17.459], [8.86, 0.593, 13.019], [2.545, 9.868, 18.85], [9.123, 3.738, 17.23], [6.395, 8.429, 19.058], [6.333, 8.754, 17.181]]}, "structure_after_r2SCAN": {"cell_angstrom": [10.5, 10.5, 30.0], "elements": "O Si O Si O O O O O O Si O Si O O O O Si O Si O O O Si O O Si O O O O Si Si Si O O Si O Si O O O O O O O Si Si Si O Si O Si Si O Si O O O O Si O Si Si O O O O O O Si O O Hf O O Hf Hf Hf Hf O Hf O O Hf O Hf Hf Hf Hf O Hf O O O Hf O O Hf Hf O O O O O O O O O O O Hf Hf O O O O O Hf O Hf Hf O Hf Hf O O O Hf O O O O O O O Hf O O O O O O O O O O Ta Ta Ta O B O O O O O O O O Ta O O O B O O Ta Ta O", "tags": "01110011101001001010010001100110000011100011000111010000011110111111101121121222211212222111122112211222212212121121222121121112222112111112121111111111111111111111111111", "positions_angstrom": [[3.092, 1.121, 7.837], [0.969, 9.285, 10.524], [5.462, 5.804, 9.793], [5.909, 0.826, 10.587], [2.183, 6.984, 6.046], [3.866, 6.94, 8.086], [1.581, 2.188, 9.938], [10.261, 8.466, 9.833], [2.397, 2.112, 12.44], [9.058, 6.115, 8.755], [3.776, 1.316, 12.542], [5.565, 9.463, 7.679], [1.804, 0.98, 8.802], [0.031, 6.22, 10.903], [3.583, 2.873, 6.023], [0.832, 9.074, 6.684], [8.718, 1.327, 10.284], [8.568, 6.41, 7.245], [1.971, 10.042, 9.526], [7.041, 9.083, 8.24], [3.903, 4.361, 8.32], [3.37, 6.486, 13.426], [1.005, 6.893, 8.357], [4.42, 4.039, 6.806], [9.868, 6.897, 6.355], [5.06, 7.743, 11.417], [6.394, 2.14, 13.277], [9.535, 0.22, 5.676], [8.294, 2.97, 8.305], [10.335, 2.3, 12.023], [4.321, 0.783, 11.128], [8.001, 0.454, 6.209], [0.483, 0.132, 6.411], [3.167, 1.306, 6.232], [6.786, 10.088, 5.471], [8.024, 4.979, 6.622], [3.396, 4.257, 16.583], [7.109, 6.076, 11.757], [7.818, 4.65, 12.073], [7.524, 7.674, 7.486], [7.779, 2.079, 6.03], [0.487, 0.898, 7.858], [6.465, 10.148, 9.763], [9.237, 4.918, 12.807], [7.997, 10.326, 7.738], [5.934, 3.531, 7.012], [3.774, 6.914, 6.442], [7.817, 2.6, 9.777], [1.285, 2.746, 11.457], [1.954, 8.435, 11.522], [7.532, 3.424, 6.954], [2.986, 3.057, 15.592], [3.947, 5.738, 9.193], [5.308, 9.598, 6.082], [4.627, 8.132, 5.73], [0.841, 7.464, 6.833], [4.285, 0.281, 5.664], [6.234, 2.254, 9.829], [6.626, 1.13, 12.05], [0.244, 10.384, 11.412], [9.576, 0.951, 11.571], [4.343, 5.45, 5.978], [10.296, 6.874, 9.466], [6.316, 6.945, 10.598], [8.122, 3.88, 10.702], [1.265, 4.304, 11.87], [4.78, 2.274, 13.378], [2.963, 5.896, 10.462], [5.195, 9.401, 14.358], [1.712, 0.873, 5.599], [0.179, 5.446, 12.307], [7.008, 3.629, 13.067], [3.728, 2.832, 22.41], [9.224, 9.692, 20.197], [10.284, 4.881, 20.234], [8.929, 8.079, 24.364], [1.933, 6.994, 14.969], [10.226, 2.828, 23.992], [2.314, 8.08, 22.891], [4.978, 2.828, 23.994], [6.449, 9.828, 22.602], [2.198, 1.268, 15.458], [7.743, 8.096, 20.742], [8.978, 6.327, 22.406], [1.343, 0.866, 18.975], [8.928, 1.081, 24.364], [10.226, 6.327, 23.992], [10.227, 9.827, 23.993], [7.563, 1.078, 22.888], [6.307, 10.094, 15.811], [1.222, 1.455, 17.095], [6.563, 1.064, 19.256], [5.324, 9.898, 19.033], [8.978, 9.827, 22.407], [3.68, 8.081, 24.368], [8.768, 6.256, 20.347], [2.077, 6.425, 18.926], [3.679, 4.585, 24.368], [2.313, 4.581, 22.892], [3.736, 6.483, 20.246], [4.958, 4.785, 20.159], [0.87, 4.578, 24.414], [3.679, 1.081, 24.367], [8.929, 4.58, 24.365], [1.201, 6.33, 22.603], [3.85, 0.409, 16.309], [8.979, 2.828, 22.406], [6.122, 8.077, 24.412], [2.619, 1.104, 20.698], [6.451, 2.828, 22.603], [7.584, 4.488, 17.218], [4.977, 9.827, 23.993], [4.108, 2.802, 20.181], [2.916, 8.717, 14.789], [6.122, 1.078, 24.415], [5.946, 3.012, 19.024], [1.2, 2.828, 22.605], [1.2, 9.83, 22.604], [7.564, 4.578, 22.889], [8.33, 9.971, 15.686], [2.313, 1.079, 22.893], [1.124, 8.215, 18.421], [7.37, 6.407, 18.849], [7.563, 8.079, 22.889], [3.828, 9.849, 20.347], [7.74, 9.789, 18.876], [0.808, 2.808, 19.431], [3.728, 9.829, 22.409], [4.977, 6.327, 23.992], [6.449, 6.328, 22.602], [3.729, 6.331, 22.408], [7.887, 4.443, 20.747], [10.482, 9.903, 18.573], [0.871, 8.078, 24.416], [0.718, 6.356, 13.53], [5.175, 1.184, 20.724], [9.455, 2.738, 20.431], [3.791, 1.546, 18.439], [2.52, 4.535, 20.695], [0.871, 1.077, 24.416], [2.734, 5.613, 16.079], [6.122, 4.577, 24.414], [2.56, 8.144, 20.817], [10.37, 0.886, 20.544], [0.053, 4.626, 17.509], [10.111, 7.738, 19.778], [5.863, 1.056, 17.219], [1.319, 4.639, 19.068], [3.336, 7.186, 11.782], [5.994, 4.914, 18.418], [4.948, 6.617, 18.496], [3.849, 9.532, 14.28], [6.988, 1.392, 14.611], [4.996, 4.462, 16.874], [8.702, 2.341, 18.514], [2.877, 3.927, 18.131], [7.153, 7.95, 9.731], [3.295, 0.175, 13.646], [5.078, 8.031, 20.484], [7.921, 1.174, 20.752], [9.101, 0.812, 14.682], [0.441, 0.613, 14.658], [9.23, 2.591, 15.507], [0.951, 7.756, 16.569], [4.452, 1.043, 17.358], [8.812, 0.41, 12.898], [2.536, 9.642, 18.751], [9.1, 3.502, 17.108], [6.36, 8.211, 18.944], [6.26, 8.546, 17.084]]}, "run_times": ["melt and quench of 2 cells with the learned potential PET-MAD, 64 runs (170 atoms): 2,229 to 7,857 s each on 4 vCPUs (AMD EPYC, Intel Xeon).", "r²SCAN relaxation, 128 runs (170 atoms): 117 to 1,176 s each on 16 vCPUs (AMD EPYC, Intel Xeon).", "HSE06 single point, 4 runs (170 atoms): 427 to 1,407 s each on 16 vCPUs (AMD EPYC, Intel Xeon)."]}